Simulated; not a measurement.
{"material": "amorphous SiO₂/largely crystalline HfO₂ with an oxide layer of 75% Nb and 25% Li", "family": "dipole layers between amorphous silica and largely crystalline hafnia", "design": {"dopant": "Li", "codopant": "Nb", "share": 75}, "added_cations_1e14_per_cm2": {"Li": 1.81, "Nb": 5.44}, "method": "Learned potentials made this structure. NEP89 quenched the two films, and PET-MAD relaxed them, and then, with every mass set to 25 u, melted the middle of the stack at 5000 K, held it at 3200 K for 4.5 ps, cooled it to 1400 K in 9 ps and then to 100 K, and relaxed it. r²SCAN at 500 eV (PAW, Γ point, dipole correction) then relaxed it for up to 12 steps, towards 0.12 eV/Å. Atoms tagged 0 stayed where the potentials put them, and those tagged 2 moved as one body. The undoped stacks' and crystalline oxides' values were calculated beforehand in the DFT code, with the same PAW files. A threshold shift is the vacuum step of a blank, which is the same stack with a layer of HfO₂, less this stack's.", "check_against_measurements": "This method missed its check: for six elements, differences between mean shifts were 0.32 V off, where 0.25 was allowed and predicting no change gives 0.44. That supports a large change's direction, and not its size. The other quantities are unchecked. No measured shift was compared for Li. No measured shift was compared for Nb.", "limits": "There is no silicon channel, gate metal or fixed charge, and the layer was put at the interface by hand. The potentials have no explicit long-range electrostatics. PET-MAD's energies favour large dipoles more than r²SCAN's do, so it probably exaggerates differences between layers. The slab's free faces can set its gap. The melt's height is fixed by an assumed volume for each oxide, which the added thickness mostly repeats.", "note": "This is one small glass. Its step scatters from glass to glass by 0.6 to 1.2 V, depending on the layer, so only the mean of many is a prediction. A state's shares are as the DFT code divides it among the atoms, and another division would give other shares.", "zero_of_the_shifts": "The blank only adds HfO₂ to HfO₂, which should shift nothing, yet its vacuum step lies 0.26 ± 0.05 V from that of the stack with no layer, for an unknown cause. So the zero of these shifts is unsure by about that much, and those from the blank were mostly more negative than the measured ones.", "threshold_shift_of_all_cells_V": {"mean": -0.38, "standard_error": 0.066, "cells": 128, "mean_from_the_stack_with_no_layer": -0.116}, "r2SCAN": {"vacuum_step_hafnia_less_silica_eV": -2.044, "slab_gap_eV": 1.057, "highest_filled_state_shares": {"O": 0.32, "Si": 0.0, "Hf": 0.03, "Nb": 0.65, "Li": 0.0}, "lowest_empty_state_shares": {"O": 0.32, "Si": 0.0, "Hf": 0.06, "Nb": 0.61, "Li": 0.0}, "threshold_shift_V": 0.473, "largest_force_left_eV_per_angstrom": 0.101, "dopants": {"Li": {"effective_coordination_number": 3.45, "oxygen_bond_angstrom": 2.035, "share_of_its_oxygens_on_Si": 0.14, "share_of_its_oxygens_on_Hf": 0.86}, "Nb": {"effective_coordination_number": 4.86, "oxygen_bond_angstrom": 1.964, "share_of_its_oxygens_on_Si": 0.15, "share_of_its_oxygens_on_Hf": 0.73}}, "Si_O_Si_bridges": 43, "oxygens_on_one_Si": 10, "O_O_bonds": 1}, "structure_from_the_learned_potentials": {"cell_angstrom": [10.5, 10.5, 29.0], "elements": "O Si Si O O Si Si O O Si O O O O O O Si Si O O O O O Si O O O O O Si O O Si Si Si O O O O O Si O Si O O Si O Si O O O O O O Si Si Si O Si O Si O O O O O Si Si Si O O O O O O O Hf O O Hf Hf O Hf O Hf O O Hf O O O Hf O O Hf O Hf O O Hf O O O O Hf O O O Hf Hf O O O Hf O Hf O Hf O O O Hf O Hf O Hf O O O Hf O O Hf O O Hf O Hf O O O Hf O O Nb Nb O O O O O O Nb O O O O O Li Li Nb Nb O Nb O O O O", "tags": "011101101001001000001100111100000101100011010011010001100011010011011000122121121211212112122221111211222212211222212111211221121211122122112122111111111111111111111111", "positions_angstrom": [[3.617, 1.126, 7.26], [9.03, 1.456, 11.809], [6.431, 1.424, 10.568], [7.252, 0.639, 9.422], [2.63, 7.328, 5.434], [9.271, 4.408, 12.251], [3.485, 1.121, 11.133], [6.095, 4.151, 5.671], [9.371, 4.57, 13.887], [1.507, 3.139, 6.056], [9.418, 0.23, 5.888], [2.117, 8.254, 9.964], [2.141, 4.634, 5.817], [0.182, 6.115, 5.88], [6.119, 2.919, 10.042], [10.441, 2.784, 5.724], [6.279, 2.517, 5.861], [1.749, 6.162, 6.21], [7.219, 9.412, 6.739], [8.988, 1.961, 7.81], [2.73, 10.254, 11.553], [7.415, 1.551, 11.848], [2.459, 2.173, 5.16], [8.832, 9.543, 6.84], [6.603, 6.637, 13.019], [4.545, 8.353, 10.96], [8.241, 7.161, 11.03], [0.758, 9.367, 14.091], [9.32, 8.074, 6.444], [2.61, 7.685, 8.529], [4.846, 8.746, 6.2], [6.202, 2.205, 7.46], [6.778, 5.261, 6.661], [6.978, 6.859, 14.564], [9.443, 6.507, 6.816], [9.609, 1.026, 10.365], [6.061, 2.792, 16.569], [1.699, 2.822, 7.651], [9.465, 6.393, 8.447], [7.808, 2.2, 5.409], [1.034, 8.028, 13.203], [5.91, 6.2, 10.498], [3.26, 8.761, 5.977], [10.263, 7.267, 9.312], [5.09, 1.649, 5.144], [9.194, 1.832, 6.186], [2.838, 1.66, 9.759], [2.999, 8.7, 11.256], [9.324, 9.931, 8.339], [10.215, 5.449, 11.437], [3.969, 6.852, 8.843], [2.619, 8.9, 7.455], [6.53, 4.688, 8.161], [9.364, 0.469, 13.054], [7.099, 6.152, 11.574], [3.077, 2.262, 8.287], [6.088, 8.315, 7.107], [6.265, 6.781, 6.616], [9.83, 6.955, 10.89], [9.731, 2.885, 12.064], [3.602, 1.123, 5.63], [1.541, 3.447, 14.313], [8.343, 5.433, 6.316], [1.749, 6.509, 7.817], [8.495, 7.362, 14.811], [3.317, 2.157, 12.345], [5.746, 3.326, 8.538], [8.804, 0.814, 8.97], [5.156, 7.426, 9.773], [5.972, 8.356, 8.739], [3.092, 10.142, 5.127], [4.138, 3.494, 8.388], [4.177, 4.424, 18.026], [0.23, 7.944, 21.85], [0.278, 9.695, 23.804], [4.201, 2.723, 19.941], [1.644, 9.693, 22.33], [0.499, 5.118, 16.088], [3.705, 9.691, 16.191], [6.893, 2.687, 22.348], [0.112, 7.825, 19.609], [5.482, 0.942, 21.86], [5.111, 4.589, 16.162], [1.418, 2.703, 20.224], [9.485, 4.438, 23.44], [8.207, 0.398, 15.77], [8.337, 9.691, 23.87], [0.263, 4.444, 19.774], [1.427, 6.286, 20.148], [8.004, 4.436, 22.061], [9.029, 3.126, 16.487], [6.893, 6.188, 22.348], [3.08, 9.692, 23.864], [8.339, 6.191, 23.87], [1.644, 2.692, 22.327], [1.68, 4.394, 18.328], [5.259, 7.842, 19.794], [9.172, 0.492, 18.484], [6.151, 9.721, 16.913], [6.896, 9.689, 22.344], [9.489, 2.975, 19.293], [0.927, 9.638, 20.034], [5.523, 2.687, 23.82], [5.478, 4.436, 21.862], [1.643, 6.194, 22.33], [2.759, 7.944, 22.046], [5.823, 7.928, 15.049], [8.008, 7.939, 22.056], [9.483, 7.94, 23.44], [5.368, 4.435, 19.766], [3.459, 2.304, 16.421], [5.479, 7.932, 21.861], [8.338, 2.686, 23.873], [9.485, 0.94, 23.439], [5.524, 6.185, 23.82], [2.78, 6.185, 18.332], [0.228, 4.442, 21.848], [0.233, 1.054, 19.641], [4.117, 4.288, 14.506], [6.641, 6.252, 20.238], [0.28, 2.693, 23.805], [3.324, 2.521, 14.26], [1.522, 1.129, 18.192], [4.226, 4.441, 23.442], [5.522, 9.689, 23.811], [2.857, 2.622, 18.4], [8.816, 6.047, 17.059], [2.762, 0.941, 22.044], [6.837, 1.071, 18.113], [4.226, 7.94, 23.442], [4.099, 6.102, 19.899], [6.237, 7.43, 18.008], [7.876, 2.824, 18.03], [2.757, 4.445, 22.046], [0.279, 6.191, 23.806], [5.566, 1.076, 19.77], [0.232, 0.947, 21.848], [4.228, 0.94, 23.44], [8.734, 8.308, 18.651], [6.747, 2.735, 20.128], [8.01, 0.939, 22.053], [10.174, 7.087, 15.944], [3.081, 2.692, 23.856], [3.081, 6.194, 23.861], [9.918, 0.044, 14.801], [10.361, 3.664, 15.217], [6.628, 5.553, 15.463], [7.75, 4.674, 11.769], [6.917, 4.625, 18.309], [9.372, 6.031, 19.733], [0.035, 7.987, 11.926], [0.255, 1.524, 15.324], [7.865, 6.445, 18.526], [5.044, 0.715, 10.923], [9.759, 9.128, 16.363], [2.532, 7.917, 12.605], [0.972, 7.314, 17.809], [4.209, 0.806, 18.306], [2.185, 5.369, 14.455], [2.701, 10.013, 17.942], [4.763, 8.283, 16.56], [8.14, 9.923, 17.373], [6.208, 9.657, 20.131], [5.16, 1.048, 16.486], [4.883, 1.139, 14.693], [0.883, 6.853, 14.308], [3.873, 6.469, 16.53], [3.748, 8.239, 18.491]]}, "structure_after_r2SCAN": {"cell_angstrom": [10.5, 10.5, 29.0], "elements": "O Si Si O O Si Si O O Si O O O O O O Si Si O O O O O Si O O O O O Si O O Si Si Si O O O O O Si O Si O O Si O Si O O O O O O Si Si Si O Si O Si O O O O O Si Si Si O O O O O O O Hf O O Hf Hf O Hf O Hf O O Hf O O O Hf O O Hf O Hf O O Hf O O O O Hf O O O Hf Hf O O O Hf O Hf O Hf O O O Hf O Hf O Hf O O O Hf O O Hf O O Hf O Hf O O O Hf O O Nb Nb O O O O O O Nb O O O O O Li Li Nb Nb O Nb O O O O", "tags": "011101101001001000001100111100000101100011010011010001100011010011011000122121121211212112122221111211222212211222212111211221121211122122112122111111111111111111111111", "positions_angstrom": [[3.617, 1.126, 7.26], [9.128, 1.526, 11.785], [6.48, 1.465, 10.615], [7.269, 0.649, 9.459], [2.63, 7.328, 5.434], [9.289, 4.493, 12.222], [3.515, 1.216, 11.185], [6.095, 4.151, 5.671], [9.386, 4.621, 13.848], [1.507, 3.139, 6.056], [9.418, 0.23, 5.888], [2.124, 8.282, 9.956], [2.141, 4.634, 5.817], [0.182, 6.115, 5.88], [6.144, 2.937, 10.036], [10.441, 2.784, 5.724], [6.279, 2.517, 5.861], [1.749, 6.162, 6.21], [7.219, 9.412, 6.739], [8.988, 1.961, 7.81], [2.744, 10.342, 11.524], [7.508, 1.619, 11.85], [2.459, 2.173, 5.16], [8.832, 9.543, 6.84], [6.611, 6.835, 12.958], [4.521, 8.396, 10.946], [8.233, 7.237, 10.95], [0.51, 9.15, 14.333], [9.32, 8.074, 6.444], [2.61, 7.685, 8.529], [4.846, 8.746, 6.2], [6.202, 2.205, 7.46], [6.778, 5.261, 6.661], [7.037, 7.157, 14.482], [9.443, 6.507, 6.816], [9.66, 1.066, 10.329], [6.082, 3.053, 16.531], [1.699, 2.822, 7.651], [9.465, 6.393, 8.447], [7.808, 2.2, 5.409], [0.97, 8.063, 13.185], [5.9, 6.232, 10.5], [3.26, 8.761, 5.977], [10.254, 7.313, 9.262], [5.09, 1.649, 5.144], [9.194, 1.832, 6.186], [2.887, 1.704, 9.776], [2.983, 8.786, 11.248], [9.324, 9.931, 8.339], [10.211, 5.555, 11.408], [3.969, 6.852, 8.843], [2.619, 8.9, 7.455], [6.53, 4.688, 8.161], [9.533, 0.546, 12.996], [7.106, 6.248, 11.559], [3.077, 2.262, 8.287], [6.088, 8.315, 7.107], [6.265, 6.781, 6.616], [9.824, 7.048, 10.859], [9.778, 2.993, 11.956], [3.602, 1.123, 5.63], [1.631, 3.641, 14.47], [8.343, 5.433, 6.316], [1.749, 6.509, 7.817], [8.569, 7.66, 14.61], [3.311, 2.254, 12.386], [5.746, 3.326, 8.538], [8.814, 0.817, 8.977], [5.139, 7.45, 9.78], [5.972, 8.356, 8.739], [3.092, 10.142, 5.127], [4.138, 3.494, 8.388], [4.192, 4.727, 17.951], [0.206, 8.281, 21.788], [0.255, 10.032, 23.743], [4.251, 3.065, 19.867], [1.621, 10.031, 22.268], [0.398, 5.388, 16.098], [3.707, 9.959, 16.145], [6.87, 3.024, 22.287], [0.22, 8.155, 19.531], [5.459, 1.279, 21.798], [5.272, 4.882, 16.176], [1.454, 3.033, 20.182], [9.462, 4.775, 23.379], [8.124, 0.577, 15.679], [8.314, 10.028, 23.808], [0.25, 4.809, 19.69], [1.499, 6.597, 20.114], [7.981, 4.774, 22.0], [9.057, 3.346, 16.504], [6.87, 6.525, 22.286], [3.057, 10.029, 23.803], [8.316, 6.528, 23.808], [1.621, 3.03, 22.266], [1.69, 4.697, 18.259], [5.159, 8.146, 19.714], [9.112, 0.825, 18.6], [6.097, 9.933, 16.964], [6.873, 10.026, 22.282], [9.509, 3.32, 19.278], [1.041, 9.988, 20.045], [5.5, 3.024, 23.759], [5.454, 4.774, 21.8], [1.62, 6.531, 22.268], [2.736, 8.281, 21.984], [5.879, 8.225, 14.966], [7.984, 8.276, 21.995], [9.46, 8.277, 23.378], [5.439, 4.801, 19.65], [3.482, 2.475, 16.407], [5.456, 8.27, 21.8], [8.314, 3.024, 23.812], [9.462, 1.278, 23.377], [5.501, 6.522, 23.759], [2.794, 6.486, 18.235], [0.204, 4.779, 21.787], [0.224, 1.368, 19.569], [4.258, 4.47, 14.539], [6.652, 6.634, 20.169], [0.257, 3.03, 23.744], [3.416, 2.734, 14.308], [1.508, 1.467, 18.119], [4.203, 4.778, 23.381], [5.499, 10.026, 23.75], [2.865, 2.933, 18.375], [8.835, 6.59, 16.973], [2.738, 1.278, 21.982], [6.798, 1.352, 18.06], [4.203, 8.277, 23.381], [4.097, 6.381, 19.846], [5.964, 7.58, 17.93], [7.89, 3.11, 18.042], [2.734, 4.783, 21.984], [0.256, 6.528, 23.745], [5.572, 1.388, 19.71], [0.209, 1.284, 21.786], [4.204, 1.277, 23.379], [8.853, 8.774, 18.974], [6.775, 3.051, 20.096], [7.987, 1.277, 21.992], [10.255, 7.42, 15.767], [3.058, 3.029, 23.795], [3.057, 6.531, 23.8], [9.761, 0.218, 14.861], [10.389, 3.873, 15.255], [6.739, 5.857, 15.398], [7.756, 4.776, 11.78], [6.921, 4.928, 18.197], [9.48, 6.389, 19.605], [0.028, 8.11, 11.854], [0.194, 1.675, 15.296], [7.897, 7.08, 18.404], [5.084, 0.799, 11.021], [9.691, 9.382, 16.493], [2.49, 8.095, 12.628], [1.028, 7.628, 17.71], [4.188, 1.066, 18.316], [2.318, 5.537, 14.526], [2.683, 10.319, 17.851], [4.762, 8.519, 16.464], [8.111, 10.055, 17.475], [6.181, 9.959, 20.091], [5.204, 1.27, 16.493], [4.99, 1.37, 14.691], [0.886, 6.76, 14.127], [3.816, 6.732, 16.393], [3.632, 8.521, 18.442]]}, "run_times": ["melt and quench of 2 cells with the learned potential PET-MAD, 64 runs (168 atoms): 2,368 to 6,025 s each on 4 vCPUs (AMD EPYC, Intel Xeon).", "r²SCAN relaxation, 128 runs (168 atoms): 86 to 1,017 s each on 16 vCPUs (AMD EPYC, Intel Xeon).", "HSE06 single point, 4 runs (168 atoms): 381 to 480 s each on 16 vCPUs (AMD EPYC)."]}